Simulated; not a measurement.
{"formula": "NaCa2TiCl8", "space_group": "P2/m", "property": "magnetic ground state among collinear orders", "method": {"name": "r²SCAN+U+rVV10 (U = 1.4 eV on Ti)", "program": "dft", "known_error": "On oxides and halides with a U in our tests, it told rightly whether a magnet has a net moment or is an antiferromagnet in 158 of 184, missed measured ordered moments by 0.3 μB on average, and gave an order to 10 of 11 that really have none. Its competing phases and elements may have used any of our builds. Put on one zero, their energies agreed within 0.13 meV per atom in nine of ten, but about one magnetic run in fifty ended in another state."}, "notes": ["The moments are spins alone, and a site's is that within a sphere whose radius is about 0.4 of its atom's shortest bond.", "In our tests on five chlorides and bromides, the gap in r²SCAN with a U was up to 1.5 eV too narrow.", "A U can give moments to a compound with one d electron that really has none, as it does the metal SrVO₃, and VO₂, whose ions really pair."], "caution": "Some of these results are doubtful; see the notes after them.", "values": {"magnetic_order": "antiferromagnetic", "kind_of_order_is_decided_in_this_method": false, "net_moment_μB_per_formula_unit": 0.0, "site_moments_μB": {"Ti": [0.84, -0.84]}, "list_of_orders": [{"order": "the ground state's order (spins opposed in all of the Ti–Ti pairs at 5.99 Å, all at 6.32 Å and all at 8.06 Å)", "energy_meV_per_magnetic_atom": -0.4}, {"order": "spins opposed in all of the Ti–Ti pairs at 5.99 Å, all at 6.32 Å and none at 8.06 Å", "energy_meV_per_magnetic_atom": -0.4}, {"order": "spins opposed in none of the Ti–Ti pairs at 5.99 Å, all at 6.32 Å and none at 8.06 Å", "energy_meV_per_magnetic_atom": -0.2}, {"order": "spins opposed in none of the Ti–Ti pairs at 5.99 Å, all at 6.32 Å and all at 8.06 Å", "energy_meV_per_magnetic_atom": -0.2}, {"order": "parallel spins", "energy_meV_per_magnetic_atom": 0}]}, "structure": {"cell": {"a": 5.988, "b": 8.06, "c": 6.318, "beta": 90.37}, "sites": [["Na", "1a", 0, 0, 0], ["Ca", "2l", 0.5, 0.2489, 0.5], ["Ti", "1b", 0, 0.5, 0], ["Cl", "2m", 0.2621, 0, 0.3387], ["Cl", "2n", 0.243, 0.5, 0.3233], ["Cl", "4o", 0.2298, 0.2837, 0.8479]], "relaxed_in": "r²SCAN+U+rVV10 (U = 1.4 eV on Ti)", "starting_structure": "a calculated one from the Alexandria database"}, "ground_state": {"method": "r²SCAN+U+rVV10", "program": "dft", "energy_above_hull_meV_per_atom": 31}, "notes_on_the_results": {"notes": ["By their coarse meshes of k-points, the list's energies can be several meV off.", "The lowest orders that were compared lie within 1 meV per magnetic atom of each other, so in this method the crystal would order only below about 10 K, if at all, unless other pairs of spins couple more strongly.", "The magnetic order is undecided, since the lowest states are too close to rank with confidence. One of them has a net moment of 1.0 μB per formula unit, and the values are for another. Spins are opposed in all of the Ti–Ti pairs at 5.99 Å and in all at 6.32 Å. The spins form alternating (1 1 −1) layers, 3.8 Å apart.", "This is the lowest state found from nine collinear starts. The list's distances and energies, per Ti, are from rougher runs with fewer k-points, on the structure relaxed from parallel spins. With the full k-points, and relaxed only where that promised a gain, this state lies 0.4 meV per Ti below parallel spins. Relaxing this order promised next to no gain, so its structure is the one to which the parallel start relaxed. The gap depends on the order: in r²SCAN+U+rVV10 and on the same k-points, another state, with a net moment of 1.0 μB per formula unit, has a gap that is 0.18 eV narrower. The list leaves out further states, from −0.2 up.", "The electrons with a U may settle in several states, and this is the lowest that a search found in this cell."]}}